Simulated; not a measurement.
{"formula": "Ba2Cu3ZnGe4", "space_group": "P-4m2", "property": "optical response and colour of a metal", "method": {"name": "r²SCAN", "program": "dft", "known_error": "In our tests on 21 metals, its reflectance near 633 nm missed the measured one by 4 percentage points in the median, but by 19 to 28 in copper, TiN and AuAl₂, and in an earlier test by 38 in VN."}, "notes": ["The spectrum is that of independent particles, without local fields or spin–orbit coupling. The free electrons' damping isn't calculated, but taken as 0.1 eV. The transitions between bands are smeared by 0.1 eV, and their lifetimes, which would smooth peaks and dips, are left out.", "A reflectance is a flat surface's at normal incidence, and the colour is that of its mirror reflection in daylight. They and ε are means over polarisations. The film is free-standing and has that mean ε, and the sunlight is AM1.5G. The sphere is far smaller than the wavelength, and a value for a range is a mean over photon energy. The dip is the lowest clear local minimum from 390 to 750 nm, and its place is only rough.", "r²SCAN puts the filled d bands of Cu too high, so any transitions from them begin too low, in a true metal by some tenths of an eV.", "The lowest plasmon is taken as the first energy at which ε₁ rises through zero with an ε₂ under 2, or under 5 if that zero is sharp. The strongest peak of energy loss can lie far higher. Over 8 eV ε₁ often grazes zero, so the plasmon can be many eV wide, and another zero could have counted. Its energy hasn't been tested against measurement."], "values": {"unscreened_plasma_energy_of_free_electrons_eV": 4.78, "least_unscreened_plasma_energy_over_polarisations_eV": 3.12, "polarisation_of_plasmon_and_onset": "across c", "lowest_plasmon_eV": 12.38, "interband_onset_eV": null, "reflectance_percent": {"450 nm": 42, "550 nm": 40, "633 nm": 48, "650 nm": 49}, "permittivity_at_633_nm": {"ε1": -2.9, "ε2": 9.1}, "dip_in_reflectance": {"wavelength_nm": 490, "reflectance_percent": 35}, "interband_ε2": {"0.5 eV": 54, "0.75 eV": 30, "1 eV": 23, "1.25 eV": 17, "1.5 eV": 13, "2 eV": 8.6, "3 eV": 12, "5 eV": 7.3}, "plasmonic_quality_−ε1/ε2_at_633_nm": 0.32, "colour_CIELAB": {"L*": 70, "a*": 8, "b*": 1, "C*": 8}, "sunlight_absorbed_by_an_opaque_piece_percent": 42, "daylight_through_a_10_nm_film_percent": 45, "width_of_hyperbolic_range_eV": 0.0, "absorption_of_a_small_sphere_in_water_um2_per_um3": {"400 to 700 nm": 20, "700 to 1350 nm": 8.1}, "mean_interband_ε2_from_800_to_2500_nm": 25}, "structure": {"cell": {"a": 4.382, "c": 10.566}, "sites": [["Ba", "2g", 0, 0.5, 0.25], ["Cu", "1a", 0, 0, 0], ["Cu", "2g", 0, 0.5, 0.6212], ["Zn", "1b", 0.5, 0.5, 0], ["Ge", "1c", 0.5, 0.5, 0.5], ["Ge", "1d", 0, 0, 0.5], ["Ge", "2g", 0, 0.5, 0.8713]], "relaxed_in": "r²SCAN", "starting_structure": "a calculated one from the Alexandria database"}, "ground_state": {"method": "r²SCAN", "program": "dft", "energy_above_hull_meV_per_atom": 71, "magnetic_order": "none"}, "notes_on_the_results": {"notes": ["The free electrons' plasma energy is 4.78 eV (5.4 across c and 3.1 along c). The plasmon is given for light polarised across c, where the crystal conducts best. That polarisation's ε₁ first rises through zero at 2.38 eV, but with an ε₂ of 7.9 that is too damped to count as a plasmon. The lowest zero that is sharp, or has little loss, is the plasmon at 12.38 eV.", "Up to 8 eV, the mean ε₂ of the transitions between bands has a local peak of 13 at 3.3 eV. For light polarised across c, the ε₂ of the transitions between bands is already over 1 at 0.3 eV, the lowest energy that is looked at, so no onset is given. A clear window, in which it stays under 1 just above the plasmon, is looked for only where the plasmon lies under 5 eV.", "At 633 nm, by axis, ε is −5.8 + 10i across c and 3.0 + 6.6i along c. Depending on the polarisation, it reflects 58% across c and 29% along c, a contrast of 28 points by the unrounded values.", "Between 0.5 and 5 eV, a small sphere of it in water absorbs with its most prominent peak at 2.24 eV, where its cross-section for each volume is 23 μm² per μm³ and ε is −1.9 + 8.2i for the polarisation that absorbs most. By 5 eV that cross-section has risen further, to 71. The sphere's plasmon needs ε₁ near −3.5 and a small ε₂.", "From 3.32 eV to 4.20 eV, ε₁ is negative for one polarisation and positive for another, and that is the widest of several such stretches. But to count as hyperbolic it has to be larger in size than ε₂ in both, and no such range is 0.05 eV wide. Within that stretch it comes nearest at 3.69 eV, where ε is −1.1 + 12i across c and 1.2 + 12i along c."]}, "run_times": {"this_property": ["r²SCAN single point with independent-particle optics (10 atoms, 294 k-points, 147-point k-mesh for the optics, 143 bands, k·p interpolation between the k-points): 1.8 min on 4 vCPUs (AMD EPYC)."]}}